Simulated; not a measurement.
{"formula": "Ca2UF8", "space_group": "I4/mmm", "property": "band gap", "method": {"name": "HSE06, without phonons or spin–orbit coupling", "program": "dft", "known_error": "We have no test on such magnets, and in our tests on four magnetic dioxides of actinides HSE06 missed the measured gap by 0.3 eV on average."}, "notes": ["Spin–orbit coupling, which is left out, splits a partly filled f shell, and may change this gap markedly.", "Coordinates of k are in the reciprocal axes of the conventional cell.", "The remaining notes are on the crystal's structure and ground state.", "The ground state's moments on uranium are the spins alone, without the orbital moments that spin–orbit coupling brings. The real moments on uranium, and their order, may be quite different, or they may vanish.", "r²SCAN+U can choose the wrong magnetic order, or give one to a crystal that really has none."], "caution": "The crystal's structure or ground state is in some doubt; see the notes after the results.", "structure": {"cell": {"a": 5.52, "c": 10.901}, "sites": [["Ca", "4d", 0, 0.5, 0.25], ["U", "2a", 0, 0, 0], ["F", "16m", 0.2324, 0.2324, 0.1284]], "relaxed_in": "r²SCAN+U (U = 1 eV on uranium)", "starting_structure": "a calculated one, made by putting other elements into a structure from the Materials Project or the Crystallography Open Database and relaxing it with the learned potential PET-OMat"}, "values": {"band_gap_eV": 3.46, "gap_type": "direct", "valence_top_at": "zone-boundary point k = (0.5, 0, 0.5)", "conduction_bottom_at": "zone-boundary point k = (0.5, 0, 0.5)", "least_direct_gap_eV": 3.46, "band_gap_with_spin_orbit_eV": null, "sizes_of_the_largest_moments_within_atomic_spheres_μB": {"U": 1.72}}, "ground_state": {"method": "r²SCAN+U", "program": "dft", "energy_above_hull_meV_per_atom": 70, "band_gap_eV": 1.88, "band_gap_with_spin_orbit_eV": 1.72, "magnetic_order": "ferromagnetic", "kind_of_order_is_decided_in_this_method": false}, "notes_on_the_results": {"notes": ["Both edges belong to the majority spin.", "The valence bands are as high at a point near k = (0.33, 0, 0), to within 0.01 eV.", "HSE06 with spin–orbit coupling isn't set up here for magnets. The change that the coupling makes in r²SCAN+U would leave a gap of 3.30 eV, but what it does to this partly filled shell there needn't hold in HSE06.", "The remaining notes are on the crystal's structure and ground state.", "The magnetic order is undecided, since the lowest states are too close to rank with confidence."]}, "run_times": {"this_property": ["HSE06 single point with band energies, 2 runs (11 atoms, 48 k-points, bands at 3 k-points, spin-polarised): 2.5 to 2.8 min each on 16 vCPUs (Intel Xeon).", "PBEsol+U single point, 2 runs (11 atoms, 16 k-points, spin-polarised): 5 to 7 s each on 4 vCPUs (AMD EPYC).", "PBEsol+U search for the lowest filling of the orbitals (11 atoms, 16 k-points, spin-polarised, light settings): 17 s on 4 vCPUs (Intel Xeon Platinum 8488C).", "Together these used 87 vCPU-minutes."]}}